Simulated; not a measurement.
{"formula": "AcZnGeI", "space_group": "R-3m", "property": "spin–orbit splittings at the band edges", "method": {"name": "r²SCAN with spin–orbit coupling", "program": "dft", "known_error": "In our tests on 11 semiconductors with no atom heavier than tellurium, r²SCAN's split-off energies were typically 5% under the measured ones (in Carrier and Wei, arXiv:cond-mat/0403409), while its gaps are usually too narrow, and its spin splittings have had only one test against measurement (Sakano et al., arXiv:1205.3005)."}, "notes": ["The bands, and so the gap, were made self-consistent with spin–orbit coupling, with no atom moved.", "The crystal has an inversion, which with time reversal keeps every level twofold, so no band's spins are split.", "Coordinates of k are in the reciprocal axes of the conventional cell."], "caution": "The crystal's structure or ground state is in some doubt; see the notes after the results.", "structure": {"cell": {"a": 4.426, "c": 43.903}, "sites": [["Ac", "6c", 0, 0, 0.0768], ["Zn", "6c", 0, 0, 0.3109], ["Ge", "6c", 0, 0, 0.3701], ["I", "6c", 0, 0, 0.2054]], "relaxed_in": "r²SCAN+rVV10", "starting_structure": "a calculated one from the Alexandria database"}, "values": {"r²SCAN_gap_without_the_coupling_eV": 0.6, "r²SCAN_gap_with_the_coupling_eV": 0.56, "valence_top_at": "Γ", "conduction_bottom_at": "zone-boundary point k = (0, 0, 1.5)", "valence_spin_splitting_meV": 0, "valence_spin_splitting_coefficient_α_eV_Å": 0, "conduction_spin_splitting_meV": 0, "conduction_spin_splitting_coefficient_α_eV_Å": 0}, "ground_state": {"method": "r²SCAN+rVV10", "program": "dft", "energy_above_hull_meV_per_atom": 69, "magnetic_order": "none"}, "notes_on_the_results": {"notes": ["Without the coupling, neither edge is a threefold level that lies clear of the other bands, so no split-off energy is given.", "The remaining notes are on the crystal's structure and ground state.", "At its size, the gap in r²SCAN+rVV10 is typically 20 to 40% too narrow, by our tests, and can be under half the real one."]}, "run_times": {"this_property": ["r²SCAN single point, 2 runs (8 atoms): 9 s (49 k-points) and 19 s (169 k-points) on 4 vCPUs (Intel Xeon).", "r²SCAN single point with band energies, 2 runs (8 atoms, 98 k-points): 15 s (bands at 14 k-points) and 26 s (bands at 59 k-points) on 4 vCPUs (Intel Xeon).", "r²SCAN+SOC single point with band energies (8 atoms, 100 k-points, with a search for the band edges over many further k-points): 4.4 min on 16 vCPUs (Intel Xeon).", "Together these used 75 vCPU-minutes."]}}